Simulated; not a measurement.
{"formula": "TbPO4", "space_group": "P2_1/c", "property": "orbital make-up of the electronic states", "method": {"name": "r²SCAN, with Löwdin's projections of the states", "program": "our DFT code", "known_error": "In our tests on 61 crystals, our DFT code and VASP agreed within 0.05 eV on a centre and 1 point on a share nine times in ten, but another choice of orbitals often changes a share by 10 to 60% of itself, and typically moves a centre by 0.1 eV, or by 0.3 for an early metal's d and 0.7 for a metal's p."}, "notes": ["Our DFT code projects the states on free atoms' orbitals, made orthogonal by Löwdin's method, and our own script averages over energy, so counts and shares are approximate.", "A shell's centre is the mean energy of the middle 80% of its filled states, over all its element's atoms, and its marks are the means around their 10% and 90% points. Its count includes its share of the bonds, so a formally empty shell has one too.", "What a shell has below the lowest energy that is counted, as in the 2s bands of N, O and F, is left out, so its count can be short.", "Energies are from the valence-band top, and states are counted down to −12 eV. A shell may have gaps between its marks, so its centre is a mean and needn't be a level. Weight in a distant band can pull a mark far out, and the centre too.", "The shares of the highest filled and the lowest empty state are means over any states that are degenerate with them. Those within 0.3 eV can differ, since a flatter band nearby can outweigh that state.", "The rest of the states lies in shells that aren't named, such as most elements' outer s, or in no orbital, as between the atoms. Most metals' empty p shells aren't projected on, so their neighbours' counts and shares take in part of that weight.", "The d shell of Tb is wide enough to take in part of the neighbours' states, so its weight in the filled states can be too high.", "The remaining notes are on the crystal's structure and ground state.", "A real form can lie above another if it is made at high pressure or temperature. DFT can also misrank two forms, as r²SCAN puts rutile above anatase, and hcp Co above bcc.", "Tb is calculated as trivalent, with its 4f electrons held in the core, so their moment and levels are left out. Its PAW file is pslibrary's, regenerated with an added f projector that was set by agreement with VASP.", "Tb's filled 4f level can really lie above the anions' bands, and narrow the gap greatly.", "The gap in r²SCAN is usually too narrow, unless a real 4f level lies inside it."], "values": {"filled_shells": {"Tb 5d": {"electrons_per_atom": 1.1, "centre_eV": -3.4, "lower_mark_eV": -6.2, "upper_mark_eV": -1.0}, "P 3p": {"electrons_per_atom": 1.0, "centre_eV": -5.03, "lower_mark_eV": -5.8, "upper_mark_eV": -3.2}, "O 2p": {"electrons_per_atom": 5.0, "centre_eV": -2.68, "lower_mark_eV": -5.9, "upper_mark_eV": -0.6}}, "shares_within_0.3_eV_of_the_valence_band_top_percent": {"O 2p": 97, "Tb 5d": 1, "the rest": 1}, "shares_within_0.3_eV_of_the_conduction_band_bottom_percent": {"Tb 5d": 84, "O 2p": 4, "P 3p": 2, "the rest": 10}, "shares_of_the_highest_filled_state_percent": {"O 2p": 98, "the rest": 1}, "shares_of_the_lowest_empty_state_percent": {"Tb 5d": 84, "P 3p": 2, "O 2p": 2, "the rest": 12}}, "structure": {"cell": {"a": 6.286, "b": 6.796, "c": 7.929, "beta": 126.08}, "sites": [["Tb", "4e", 0.1871, 0.1533, 0.282], ["P", "4e", 0.3111, 0.6607, 0.1982], ["O", "4e", 0.1196, 0.6626, 0.6154], ["O", "4e", 0.1826, 0.5016, 0.2487], ["O", "4e", 0.344, 0.6001, 0.0279], ["O", "4e", 0.4056, 0.2092, 0.1188]], "relaxed_in": "r²SCAN", "starting_structure": "a calculated one from the Materials Project"}, "ground_state": {"method": "r²SCAN", "program": "our DFT code", "energy_above_hull_meV_per_atom": 29, "magnetic_order_without_4f_moments": "none"}, "notes_on_the_results": {"notes": ["The remaining notes are on the crystal's structure and ground state.", "The crystal lies 29 meV per atom above another structure of this formula, a measured one (COD 9001655) in space group I4_1/amd."]}, "run_times": {"this_property": ["Our DFT code, r²SCAN single point with density of states (24 atoms, 4×4×4 k-mesh, 648-point k-mesh for the density of states): 41 s on 16 vCPUs (AMD EPYC)."]}}